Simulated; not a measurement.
{"formula": "Co3Ni12Cu", "space_group": "P4/mmm", "property": "magnetocrystalline anisotropy and orbital moments", "method": {"name": "r²SCAN with spin–orbit coupling, in the projected form, by second variation, summed by tetrahedra, without the spins' canting", "program": "dft", "known_error": "On 20 ferromagnetic metals in our tests, given their measured structures and orders, it had the measured easy direction for 16 and the anisotropy constant within a factor of two for 10, but another order can reverse its sign. r²SCAN has no unique form for spins that can tilt. On 60 random magnets with small cells, in the DFT code but with smearing, older PAW data and coarser k-meshes, the spin–orbit part in its multicollinear form, which we trust less, differed from the projected form's by a median of 21%, and had the other sign for 6."}, "notes": ["The anisotropy field is 2K/M, the magnetic hardness is √(K/μ₀M²), and the bound on the energy product is for a coercivity as large as that field.", "The anisotropy is for 0 K, and includes the dipolar energy. We haven't tested the orbital moments against measurements.", "An element's sites are numbered as they come in the structure.", "The remaining notes are on the crystal's structure and ground state.", "r²SCAN puts the magnetic metals Cr, Fe and Co too low in energy beside many of their compounds, so one that has been made can seem unstable, most of all where that element is among its competing phases.", "r²SCAN can give a metal moments that are too large, or that the real one lacks, and can choose the wrong order."], "values": {"anisotropy_constant_MJ_per_m3": 0.56, "anisotropy_energy_meV_per_magnetic_atom": 0.04, "easy_axis": "c", "direction_is_clear_of_the_k_point_error": true, "anisotropy_field_T": 1.5, "magnetic_hardness_parameter": 0.86, "bound_on_the_energy_product_kJ_per_m3": 189, "spin_magnetisation_T": 0.97, "orbital_moments_μB": {"spins along c": {"Co1": 0.098, "Co2": 0.086, "Ni1": 0.052, "Ni2": 0.045, "Ni3": 0.053, "Ni4": 0.052, "Ni5": 0.045}, "spins along a": {"Co1": 0.095, "Co2": 0.084, "Ni1": 0.05, "Ni2": 0.051, "Ni3": 0.049, "Ni4": 0.047, "Ni5": 0.045}}}, "structure": {"cell": {"a": 3.474, "c": 14.092}, "sites": [["Co", "1a", 0, 0, 0], ["Co", "2g", 0, 0, 0.2527], ["Ni", "1c", 0.5, 0.5, 0], ["Ni", "1d", 0.5, 0.5, 0.5], ["Ni", "2h", 0.5, 0.5, 0.2489], ["Ni", "4i", 0, 0.5, 0.125], ["Ni", "4i", 0, 0.5, 0.3736], ["Cu", "1b", 0, 0, 0.5]], "relaxed_in": "r²SCAN", "starting_structure": "a calculated one from the Alexandria database"}, "ground_state": {"method": "r²SCAN", "program": "dft", "energy_above_hull_meV_per_atom": 26, "magnetic_order": "ferromagnetic"}, "notes_on_the_results": {"notes": ["Spin–orbit coupling is added to the collinear state by second variation. In r²SCAN the spin moments within atomic spheres are Co1 2.04, Co2 2.01, Ni1 0.87, Ni2 0.67, Ni3 0.85, Ni4 0.80, Ni5 0.73 μB. The magnetic atoms are taken to be those of Co1, Co2, Ni1, Ni2, Ni3, Ni4 and Ni5.", "The easy axis is c. Spins at right angles to it, along a, cost 0.0398 meV per magnetic atom more, so K = 0.56 MJ/m³, to within about 0.02 from the k-points and how they are summed.", "In meV per magnetic atom, the energy along a less that along c is made of +0.043 from spin–orbit coupling in second variation with smearing, +0.000 from removing the smearing and −0.002 from the dipolar fields between the atoms (without a sample's shape). Half the change in each element's spin–orbit energy is Co −0.016, Ni +0.058, Cu +0.001. That splits what two elements cause together equally between them, and would add up to the first part if second order were exact.", "Orbital moments are means over a site's atoms, projected on orthogonalised (Löwdin) atomic orbitals, in second variation, and positive where parallel to the atom's spin.", "The dipolar part is summed over the spin density of the run without spin–orbit coupling. It leaves out each atom's field on itself, taking an atom to be all the points that lie nearest to it. With touching spheres as the atoms, it would be −0.003 meV per magnetic atom, in place of −0.002.", "In its projected form, r²SCAN sees the spin density only along the direction that is being tested, so a tilt of the spins away from that direction has no exchange field. Symmetry lets the spins cant when they lie along some of these directions. The projected form leaves out the energy of that canting, which can exceed the whole anisotropy, and reverse its sign.", "The finest k-mesh has 2,904 points. The directions' energies are summed on it by tetrahedra, which have no smearing but converge more slowly with the k-mesh. The density, the spin and orbital moments and the elements' shares have a Gaussian smearing of 0.1 eV. The PAW data and the cutoff, of 561 eV, are the defaults of the DFT code."]}, "run_times": {"this_property": ["r²SCAN single point (16 atoms, 363 k-points, spin-polarised): 44 s on 8 vCPUs (Intel Xeon).", "NumPy and SciPy, dipolar sum over the spin density: 6 s on 8 vCPUs (Intel Xeon).", "r²SCAN single point with force-theorem magnetic anisotropy, continued from the converged state (16 atoms, 363 k-points, 2,904-point k-mesh for the non-self-consistent bands, spin-polarised): 7.5 min on 8 vCPUs (Intel Xeon).", "Together these used 66 vCPU-minutes."]}}